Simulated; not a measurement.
{"film": "amorphous Ge₂As₃Se₅", "guest": "In", "method": "Plane-wave PAW DFT in our DFT code, at Γ, in fixed periodic cells with one added atom of the guest. Many starts were proposed by a learned potential, and r²SCAN found every structure here, with a cutoff of 330 eV, coarse grids and a held total spin. Energies are single points at those structures, with a free spin and the program's search for lower electronic states, in r²SCAN, r²SCAN+rVV10 and PBEsol at 570 eV, and in HSE06 and DD-PBE0 at 510 eV. (The cutoffs are smooth, and the program's warnings quote their upper ends, 10% higher.) Another method may prefer another site, spin or path than r²SCAN's. DD-PBE0 is PBE0 with 1/ε∞ of exact exchange, here 0.14. A full shell with a wide gap was tested for a magnetic state only in r²SCAN. There is no spin–orbit coupling, and no thermal or zero-point term. A cell's highest filled and lowest empty Kohn–Sham levels are given where they lie at the guest, shifted for its images, which can put them outside the gap.", "cells": "The film is modelled by 6 periodic cells, with no surface, which were chosen from 10 for a low energy and a wide gap. First a learned NEP potential quenched them from the melt at a median rate of about 0.5 K/ps under 0.3 GPa, and the learned PET-MAD-S 1.6 annealed those. r²SCAN, in an earlier build of our DFT code, then aged each by keeping whichever of over 100 local disturbances lowered it, and r²SCAN+rVV10 relaxed it to zero stress. This record uses 2 of them.", "check_against_measurements": "We found no measured energy of solution or charge level to check these against. In As₂Se₃, cells with Cu, Ag or Au are stablest at −1 at mid-gap, while tracers of all three drift as about +1 in the real glass. In HSE06, +1 lies under 0.1 eV higher (4% of the gap or less). The guest's Bader charge is nearly the same at both, so the glass holds the two further electrons. Ten ions' bonds in silica, two silicate glasses and As₂Se₃ were a mean of 3.7% from those in X-ray absorption, and mostly too long, which missed our mark of 3%. The measured ions have compensating charges nearby, which these lack, and six are in a glass of another composition.", "known_errors": "Cells scatter by a median 0.14 eV, and in 10 trials another seed's first search moved the stablest energy by a mean of 0.15 eV (each about 6% of a typical one), and at worst by 0.65 eV. In cells four times as large, 9 energies at charge +1 moved by a mean of 0.02 eV (about 1%), 16 at +2 by 0.10 eV (2%), and 10 at higher charges by 0.25 eV (5%), and at worst by 0.53 eV. About a tenth of charged sites have a potential that is centred away from the guest, and can be further off. VASP's r²SCAN, at the same structures, differed from 21 energies of solution by a mean of 0.04 eV (1.5%). A search twice as hard found a site over 0.1 eV lower for 16 of 81 charges, and ended that much higher for 3. Real films have rarer and deeper sites, and other defects, than a few small cells do, and their density may differ.", "film_alone": {"atoms_in_a_cell": {"As": 30, "Ge": 20, "Se": 50}, "density_g_per_cm3": 4.48, "r²SCAN_permittivity_at_Γ_as_a_median_of_three_cells": {"static": 9.21, "optical": 6.99}, "gap_at_Γ_eV": {"r²SCAN": 1.32, "r²SCAN+rVV10": 1.31, "PBEsol": 1.06, "HSE06": 1.78, "DD-PBE0": 1.85}, "flaws_summed_over_these_cells": {"As with 4 bonds": 1, "Ge with 3 bonds": 2, "Ge with 2 bonds": 2, "Se with 3 bonds": 3, "Se with 1 bonds": 2}}, "definitions": "An energy of solution is that of moving one atom from its own crystal (tetragonal In, relaxed in each semilocal method on a dense mesh), or from the vacuum, to the lowest site found in a cell. Any electrons go to or from the middle of that method's gap. A real contact sets another Fermi level, and each eV higher adds the charge × 1 eV, so a negative energy needn't mean that the metal dissolves. A charge is the whole cell's, and needn't be the guest's oxidation state. Its images are corrected by Kumagai and Oba's scheme. Charges from 0 to +3 were tried. A learned potential relaxed over 100 starts in a cell, in its voids and its bonds, and at each charge r²SCAN relaxed the lowest few and some others. The guest replaces no atom, so a slow reaction with the film could end lower. A charge has values only if r²SCAN leaves no loose electron, hole or spin in the film in at least half of the cells, though the film's own bonds may take up or give a pair of electrons. A level under 0 or over the gap lies in a band. Two of the film's atoms count as bonded up to 0.33 Å over their covalent radii's sum, unless both are Si, Ge, B or P and they share two or more N, O or C neighbours. A bond is listed as broken or made only if their distance also changes by over 0.5 Å, and a metal's contacts with metals, Si or Ge aren't listed.", "stablest_charge_at_mid-gap": {"r²SCAN": "+1", "r²SCAN+rVV10": "+1", "PBEsol": "+1", "HSE06": "+1", "DD-PBE0": "+1"}, "its_mean_energy_of_solution_eV": {"from_its_crystal": {"r²SCAN": -0.23, "r²SCAN+rVV10": -0.35, "PBEsol": -0.25}, "from_the_free_atom": {"r²SCAN": -2.63, "r²SCAN+rVV10": -3.0, "PBEsol": -2.97, "HSE06": -2.48, "DD-PBE0": -2.37}}, "references'_moments_μB": {"the_free_atom": 1.0}, "mean_charge_levels_over_the_valence_edge_eV": {"r²SCAN": {"+3/+1": -0.09}, "r²SCAN+rVV10": {"+3/+1": -0.1}, "PBEsol": {"+3/+1": -0.15}, "HSE06": {"+3/+1": 0.18}, "DD-PBE0": {"+3/+1": 0.21}}, "methods_agree_on": {"the_stablest_charge": true, "the_sign_from_its_crystal": true, "the_sign_from_the_free_atom": true}, "by_charge": {"+1": {"mean_from_its_crystal_eV": {"r²SCAN": -0.23, "r²SCAN+rVV10": -0.35, "PBEsol": -0.25}, "mean_from_the_free_atom_eV": {"r²SCAN": -2.63, "r²SCAN+rVV10": -3.0, "PBEsol": -2.97, "HSE06": -2.48, "DD-PBE0": -2.37}, "r²SCAN_lowest_sites": {"cell 1": {"from_its_crystal_eV": -0.44, "charge_correction_in_that_eV": 0.15, "film's_bonds_changed": {"broken": {"As–Se": 1, "As–As": 1, "Ge–Se": 2}, "made": {"As–Ge": 1, "As–Se": 1, "Ge–Se": 2}}, "neighbours_Å": "Se 2.59, Ge 2.64, Se 2.70, Se 2.74, Se 3.03", "guest's_Bader_charge_e": 1.03, "cell's_moment_μB": 0, "atoms_within_3.6_Å_of_the_guest_xyz": "Se 1.07 2.33 -0.39; Ge 1.29 -2.03 1.10; Se -1.82 0.92 1.77; Se -2.02 -0.03 -1.86; Se 1.37 -1.21 -2.42; Ge -3.41 0.49 0.11"}, "cell 2": {"from_its_crystal_eV": -0.03, "charge_correction_in_that_eV": 0.16, "film's_bonds_changed": {"broken": {"As–Se": 1, "Ge–Se": 1}, "made": {"As–Se": 1}}, "neighbours_Å": "Se 2.54, Ge 2.64, Se 2.66, Se 2.74", "guest's_Bader_charge_e": 0.98, "cell's_moment_μB": 0, "atoms_within_3.6_Å_of_the_guest_xyz": "Se 0.17 2.54 0.13; Ge 2.41 -0.95 -0.50; Se -0.22 -1.98 1.75; Se -2.20 -0.70 -1.47; Se 0.68 0.04 -3.51; As 1.33 2.46 2.26"}}}, "+2": {"mean_from_its_crystal_eV": {"r²SCAN": 0.71, "r²SCAN+rVV10": 0.59, "PBEsol": 0.54}, "mean_from_the_free_atom_eV": {"r²SCAN": -1.68, "r²SCAN+rVV10": -2.05, "PBEsol": -2.18, "HSE06": -1.53, "DD-PBE0": -1.5}, "r²SCAN_lowest_sites": {"cell 1": {"from_its_crystal_eV": 0.51, "charge_correction_in_that_eV": 0.53, "film's_bonds_changed": "none", "neighbours_Å": "Se 2.73, Se 2.85, Se 2.91, Se 2.92, Ge 3.12", "guest's_Bader_charge_e": 0.87, "cell's_moment_μB": 1.0, "guest's_Hirshfeld_moment_μB": 0.27, "highest_filled_level": {"over_the_film's_valence_edge_eV": -0.21, "share_on_the_guest": 0.22}, "lowest_empty_level": {"over_the_film's_valence_edge_eV": 0.15, "share_on_the_guest": 0.24}, "atoms_within_3.6_Å_of_the_guest_xyz": "Se 0.80 2.43 0.95; Se -1.57 0.93 -2.19; Se 2.01 -1.58 1.40; Se 1.89 0.82 -2.07; Ge -1.91 0.30 2.45; Se -2.79 -2.01 -0.54"}, "cell 2": {"from_its_crystal_eV": 0.92, "charge_correction_in_that_eV": 0.49, "film's_bonds_changed": {"broken": {"As–Se": 1}, "made": {"As–Se": 1}}, "neighbours_Å": "Se 3.08, Se 3.15", "guest's_Bader_charge_e": 0.66, "cell's_moment_μB": 1.0, "atoms_within_3.6_Å_of_the_guest_xyz": "Se -2.81 -0.38 1.22; Se -1.52 -1.99 -1.91; Se -2.05 1.87 -1.69; Se -0.34 -2.33 2.35; Se 0.79 1.72 2.80; As 3.26 -0.92 -0.96"}}}, "+3": {"mean_from_its_crystal_eV": {"r²SCAN": 1.26, "r²SCAN+rVV10": 1.15, "PBEsol": 1.11}, "mean_from_the_free_atom_eV": {"r²SCAN": -1.14, "r²SCAN+rVV10": -1.49, "PBEsol": -1.61, "HSE06": -1.07, "DD-PBE0": -0.95}, "r²SCAN_lowest_sites": {"cell 1": {"from_its_crystal_eV": 0.96, "charge_correction_in_that_eV": 1.1, "film's_bonds_changed": {"broken": {"As–Se": 1, "Ge–Se": 1}, "made": {"As–Se": 1, "Ge–Se": 1}}, "neighbours_Å": "Se 2.68, Ge 2.68, Se 2.79, Se 2.82, Se 2.84, Se 2.88", "guest's_Bader_charge_e": 1.05, "cell's_moment_μB": 0, "atoms_within_3.6_Å_of_the_guest_xyz": "Se -2.37 -1.09 0.61; Ge 2.02 1.69 0.49; Se 0.70 -1.00 -2.51; Se -1.29 2.11 -1.35; Se -0.61 0.70 2.69; Se 1.49 -2.32 0.84; Ge -0.31 1.03 -3.33"}, "cell 2": {"from_its_crystal_eV": 1.56, "charge_correction_in_that_eV": 0.99, "film's_bonds_changed": {"broken": {"As–Se": 2}, "made": {"As–Se": 2, "Ge–Se": 1}}, "neighbours_Å": "Se 3.13, Se 3.13", "guest's_Bader_charge_e": 0.67, "cell's_moment_μB": 0, "atoms_within_3.6_Å_of_the_guest_xyz": "Se -1.54 -2.03 -1.81; Se -2.85 -0.34 1.26; Se -2.02 1.83 -1.72; Se -0.32 -2.41 2.25; Se 0.81 1.60 2.84; As 3.28 -1.01 -1.01"}}}}, "charges_with_no_value": {"0": "In r²SCAN much of the spin lies in the film, away from the guest, in most or all of the cells."}, "doubts": ["Some of these results are doubtful; see the notes after them."], "notes_on_the_results": {"doubts": ["At charge +1 in cell 1, the guest binds to or undoes a flaw of the cell's own (As with 4 bonds, Ge with 2 bonds, Se with 1 bonds), which may hold some of the charge, and may be rarer in a real film.", "At charge +1 in cell 2, the guest binds to or undoes a flaw of the cell's own (Se with 1 bonds, Se with 3 bonds), which may hold some of the charge, and may be rarer in a real film.", "At charge +1 in cell 2, the film ends 0.20 eV lower in r²SCAN once the guest is taken out again, and that gain isn't counted.", "At charge +2 in cell 1, the guest binds to or undoes a flaw of the cell's own (Ge with 3 bonds, Se with 1 bonds), which may hold some of the charge, and may be rarer in a real film.", "At charge +2 in cell 2, in r²SCAN, r²SCAN+rVV10, PBEsol, HSE06 and DD-PBE0, a hole lies in the film, or in a new bond between its anions.", "At charge +2 in cell 2, the guest binds to or undoes a flaw of the cell's own (Se with 1 bonds, Se with 3 bonds), which may hold some of the charge, and may be rarer in a real film.", "At charge +2 in cell 2, the film ends 0.20 eV lower in r²SCAN once the guest is taken out again, and that gain isn't counted.", "At charge +3 in cell 1, the guest binds to or undoes a flaw of the cell's own (Ge with 2 bonds, Ge with 3 bonds, Se with 3 bonds), which may hold some of the charge, and may be rarer in a real film.", "At charge +3 in cell 2, the guest binds to or undoes a flaw of the cell's own (Ge with 3 bonds, Se with 1 bonds, Se with 3 bonds), which may hold some of the charge, and may be rarer in a real film.", "At charge +3 in cell 2, the film ends 0.20 eV lower in r²SCAN once the guest is taken out again, and that gain isn't counted."]}, "run_times": ["the guest's starting places, by geometry alone, 2 runs: 6 to 7 s each on 4 vCPUs (AMD EPYC 9755).", "relaxations with a learned potential, and not DFT, 16 runs (101 atoms): 5 to 19 s each on one shared H100.", "relaxations at each charge, in r²SCAN at the searches' cutoff, in our DFT code, 2 runs (101 atoms): 102 to 165 s each on one H100.", "single points in r²SCAN, then r²SCAN+rVV10, then PBEsol, with the search for lower states, in our DFT code, 8 runs (100 to 101 atoms): 223 to 1,242 s each on 8 vCPUs (AMD EPYC, AMD EPYC 9755, Intel Xeon).", "single points in HSE06, then DD-PBE0, with the search for lower states, in our DFT code, 2 runs (100 atoms): 1,172 to 3,849 s each on 16 vCPUs (AMD EPYC, Intel Xeon).", "single points in HSE06, then DD-PBE0, with the search for lower states, in our DFT code, 6 runs (101 atoms): 39 to 71 s each on one H100.", "relaxations of the film with the guest taken out, in r²SCAN at the searches' cutoff, in our DFT code, 2 runs (100 atoms): 862 to 923 s each on 4 vCPUs (AMD EPYC 9755).", "single points in r²SCAN, with the search for lower states, in our DFT code, 2 runs (100 atoms): 378 to 381 s each on 8 vCPUs (AMD EPYC 9755).", "relaxations at each charge, in r²SCAN at the searches' cutoff, in our DFT code (101 atoms): 424 s on 4 vCPUs (AMD EPYC 9755).", "the free atom in r²SCAN, in our DFT code (1 atoms): 252 s on 8 vCPUs (AMD EPYC).", "the free atom in r²SCAN+rVV10, in our DFT code (1 atoms): 210 s on 8 vCPUs (AMD EPYC).", "the free atom in PBEsol, in our DFT code (1 atoms): 164 s on 8 vCPUs (AMD EPYC).", "the free atom in HSE06, in our DFT code (1 atoms): 143 s on 8 vCPUs (AMD EPYC).", "the free atom in DD-PBE0, in our DFT code (1 atoms): 394 s on 8 vCPUs (AMD EPYC 9755).", "the guest's own crystal, relaxed in r²SCAN, in our DFT code (1 atoms): 46 s on 8 vCPUs (AMD EPYC).", "the guest's own crystal, relaxed in r²SCAN+rVV10, in our DFT code (1 atoms): 32 s on 8 vCPUs (AMD EPYC).", "the guest's own crystal, relaxed in PBEsol, in our DFT code (1 atoms): 26 s on 8 vCPUs (AMD EPYC)."]}